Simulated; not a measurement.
{"formula": "NaLi2CuBr4", "space_group": "I-42m", "property": "point defect", "of": {"defect": "Li on Cu's site"}, "method": {"name": "DD-RSH-CAM supercell at one k-point, with the atoms held where r²SCAN+rVV10 left them after a search in PBEsol, and corrected for its size", "program": "VASP 6.6.1, with our DFT code for the band gap and the permittivities, and pydefect 0.10.1 for the correction"}, "notes": ["Charges from +2 to −2 were calculated, in a supercell of 48 atoms whose images lie 11.1 Å apart. There, at one mean-value k-point, away from Γ, VASP relaxed twelve defect structures with PBEsol, and then, with r²SCAN+rVV10, the best at each charge that the defect held. A relaxation stops, often at its first step in the second functional, once it is predicted to gain under 4 meV more in the first or 8 meV in the second, and that gain is counted. One that runs out of steps may have up to 50 meV left. The size correction (after Kumagai and Oba) uses a static permittivity of 4.7.", "An electron that might trap itself beside it wasn't sought. Only the nearest neighbours are listed, so longer bonds may be left out.", "The remaining notes are on the crystal's structure and ground state.", "r²SCAN binds monovalent Cu in halides too weakly against divalent Cu and the metal, by 0.3 to 0.5 eV for each Cu atom in our tests against measurement. So it makes the real CuCl, CuBr and CuI unstable, and halides with less Cu too stable.", "r²SCAN+rVV10 puts Cu's and Ag's filled d levels too high, so such a compound's gap is typically 1 to 2 eV too narrow, and can close."], "caution": "Some of these results are doubtful; see the notes after them.", "structure": {"cell": {"a": 6.039, "c": 11.353}, "sites": [["Na", "2a", 0, 0, 0], ["Li", "4d", 0, 0.5, 0.25], ["Cu", "2b", 0, 0, 0.5], ["Br", "8i", 0.2263, 0.2263, 0.3675]], "relaxed_in": "r²SCAN+rVV10", "starting_structure": "a calculated one from the Alexandria database"}, "values": {"host_band_gap_eV": 6.67, "stable_charges": null, "transition_levels": [{"charges": "+1/0", "above_valence_band_eV": null, "below_conduction_band_eV": null}]}, "ground_state": {"method": "r²SCAN+rVV10", "program": "our DFT code", "energy_above_hull_meV_per_atom": 66, "magnetic_order": "none"}, "notes_on_the_results": {"notes": ["VASP then ran DD-RSH-CAM on two of the defect's structures and on the perfect cell, with the atoms held. Those are the states that were stable in r²SCAN or might become so, and the hybrid hasn't tested any other charge. The valence-band top is the perfect cell's highest level, moved by r²SCAN's step from its k-point to the true top, and the gap of 6.7 eV is DD-RSH-CAM's by our DFT code. DD-RSH-CAM's share of exact exchange falls from 100% at short range to 34% at long range, which is the inverse of the crystal's electronic permittivity, and is half way between at 0.4 Å. In our tests DD-RSH-CAM gives Cu₂O its measured gap, but makes those of CuCl, CuBr and CuI 0.5 to 0.8 eV too wide.", "The study in r²SCAN has these doubts. A hole traps itself beside it by 0.47 eV, and in the perfect crystal by 0.38 eV, so the defect hardly binds it, and the energy and levels at a charge of +1 aren't counted. The hybrid ran only on its structures, so a level beside a charge of +1 isn't settled here either.", "As the Fermi level rises through the gap, the defect's charge seems to go from +1 to 0. (+1/0) isn't settled, and came out 3.01 eV above the valence-band top and 3.66 eV below the conduction-band bottom. No negative state was found to be stable in the gap.", "Counting from the valence-band top, the study from r²SCAN+rVV10's energies, in HSE06's gap of 4.0 eV, has (+1/0) at 0.47 eV. That puts (+1/0) 3.55 eV below HSE06's conduction-band bottom. That study's energy at a charge of +1 isn't plain r²SCAN's, whose self-interaction tends to spread a carrier. The trapped hole's energy is taken from its orbital, as calculated in the same structure without that carrier. Not all of that study's levels are settled.", "At a charge of 0, it has 4 Br at 2.52 Å, where Cu had 4 Br at 2.45 Å. At a charge of +1, with one unpaired electron and 95% of the atoms' spin on one Cu, it has 4 Br at 2.48 to 2.50 Å, where Cu had 4 Br at 2.45 Å.", "With self-interaction taken out, the study in r²SCAN traps a hole 0.47 eV from the valence-band top, at a charge of +1. Methods can differ by half an eV or more on such a carrier, even on one structure."], "on_the_method": {"known_error": "This sort of defect wasn't checked systematically, but donors' levels deeper than 0.1 eV were 0.4 eV from measured ones on average, and anion vacancies' 0.2 eV."}}, "run_times": {"this_property": ["Our DFT code, r²SCAN DFPT permittivity and Born charges with their ground state (8 atoms, 75 k-points, further k-points of its own for the field's response): 10 s on 4 vCPUs (AMD EPYC).", "Our DFT code, RPA@r²SCAN dielectric matrix at one q-point with its ground state (8 atoms, 4 k-points, 863 empty bands, 150 eV screening cutoff): 8 s on 16 vCPUs (AMD EPYC).", "Our DFT code, DD-RSH-CAM single point (8 atoms, 75 k-points): 20 s on 16 vCPUs (AMD EPYC).", "Our DFT code, r²SCAN single point, 2 runs (8 atoms): 10 s (75 k-points) and 13 s (200 k-points) on 4 vCPUs (Intel Xeon).", "Our DFT code, r²SCAN single point with band energies, 3 runs (8 atoms): from 11 s (75 k-points, bands at 3 k-points) to 16 s (75 k-points, bands at 49 k-points) on 4 vCPUs (Intel Xeon), summing to 40 s.", "Our DFT code, HSE06 single point (8 atoms, 75 k-points): 33 s on 16 vCPUs (Intel Xeon).", "Our DFT code, r²SCAN DFPT Γ-point phonons, permittivity and Born charges with their ground state (8 atoms, 75 k-points, further k-points of its own for the field's response): 25 s on 16 vCPUs (Intel Xeon).", "pydefect, finite-size charge corrections, 15 runs: 2 s each on 4 vCPUs (Intel Xeon), summing to 30 s.", "Its runs, timed or not, include those on the perfect crystal, and the semilocal search for the defect's structures."]}}